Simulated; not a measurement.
{"formula": "Li3VO4·8H2O", "space_group": "P1", "property": "surface energy and band edges", "of": {"face": "(-1 1 1)", "terminations": ["H, with OH at 0.71 Å, OH (out of OH2) at 0.83 Å, H at 0.95 Å, H at 1.05 Å and LiOH at 1.60 Å beneath it as cut", "H, with H (out of OH2) at 0.43 Å, O at 0.67 Å, O at 0.92 Å, H at 1.08 Å and H at 1.33 Å beneath it as cut"]}, "method": {"name": "r²SCAN+rVV10 on a slab", "program": "dft"}, "notes": ["The cut isn't flat, but goes round some atoms.", "The slab's two sides differ, so its energy and stress are their means, and any pair of numbers is in the order of the terminations.", "The slab is bare and stoichiometric. A learned potential (PET-OMat) chose its cut.", "The remaining notes are on the crystal's structure and ground state.", "In a chromate or an alkali metal's vanadate, the gap in r²SCAN+rVV10 can be too wide, as four were by 15 to 23% in our tests."], "caution": "Some of these results are doubtful; see the notes after them.", "values": {"mean_surface_energy_J_per_m2": null, "ionisation_energy_eV": null, "electron_affinity_eV": null}, "structure": {"cell": {"a": 5.859, "b": 6.448, "c": 7.229, "alpha": 88.92, "beta": 89.54, "gamma": 88.95}, "sites": [["Li", "1a", 0, 0, 0], ["Li", "1a", 0.0929, 0.6165, 0.4833], ["Li", "1a", 0.5005, 0.1096, 0.7679], ["V", "1a", 0.5861, 0.4913, 0.2692], ["O", "1a", 0.0109, 0.4978, 0.7251], ["O", "1a", 0.0135, 0.911, 0.4967], ["O", "1a", 0.0862, 0.1641, 0.2063], ["O", "1a", 0.0871, 0.7135, 0.0332], ["O", "1a", 0.166, 0.1067, 0.7874], ["O", "1a", 0.4223, 0.5956, 0.4433], ["O", "1a", 0.523, 0.6169, 0.0643], ["O", "1a", 0.523, 0.2338, 0.25], ["O", "1a", 0.5633, 0.9733, 0.5354], ["O", "1a", 0.5668, 0.4042, 0.7547], ["O", "1a", 0.6655, -0.0041, 0.9816], ["O", "1a", 0.8719, 0.5117, 0.3106], ["H", "1a", 0.0373, 0.5794, 0.8374], ["H", "1a", 0.0469, 0.9996, 0.3866], ["H", "1a", 0.1147, 0.0334, 0.6757], ["H", "1a", 0.1188, 0.2533, 0.7661], ["H", "1a", 0.2513, 0.1968, 0.2172], ["H", "1a", 0.2521, 0.6789, 0.0523], ["H", "1a", 0.4992, 0.482, 0.6482], ["H", "1a", 0.4997, 0.8379, 0.5005], ["H", "1a", 0.538, 0.486, 0.8683], ["H", "1a", 0.541, 0.0693, 0.4269], ["H", "1a", 0.6115, 0.0846, 0.086], ["H", "1a", 0.6153, 0.8529, 0.0143], ["H", "1a", 0.8461, 0.9268, 0.5139], ["H", "1a", 0.8467, 0.4645, 0.73], ["H", "1a", 1.0018, 0.2916, 0.2442], ["H", "1a", 1.0032, 0.6399, 0.1337]], "relaxed_in": "r²SCAN+rVV10", "starting_structure": "a calculated one from the Materials Project", "slab": {"atoms": 160, "thickness_A": 18.5, "surface_cell": {"a": 8.79, "b": 9.34, "gamma": 63.8}}}, "ground_state": {"method": "r²SCAN+rVV10", "program": "dft", "energy_above_hull_meV_per_atom": 0, "magnetic_order": "none"}, "notes_on_the_results": {"notes": ["As cut, the slab has an electric field inside, from a polar cut or from charge that passes between its sides, and it wasn't relaxed. Another termination of this face needn't have one. Such a field tilts a slab's levels, and makes its energy depend on its thickness. So its figures are unreliable, and none is given as a value.", "The cut breaks 2.7 Li–O (1.95 to 1.96 Å) bonds per nm², besides 6.8 O–H (1.62 to 1.69 Å) contacts and 4.1 H···O (1.65 to 1.70 Å) hydrogen bonds, for the two new faces together."], "on_the_method": {"known_error": "None applies, since it gives no value."}}, "run_times": {"this_property": ["The learned potential PET-OMat, first guess at the structure, which DFT may not use (32 atoms): 19 s on 4 vCPUs (AMD EPYC).", "The learned potential PET-OMat, screening and relaxations of candidate slabs, 6 runs (at most 128 atoms): from 5.9 min (1 face) to 17 min (15 faces) on 16 vCPUs, summing to 60 min.", "r²SCAN+rVV10 single point, 28 runs: from 9 s (32 atoms, 48 k-points) to 6.2 min (192 atoms, 45 k-points, cell with vacuum) on 16 vCPUs (AMD EPYC), summing to 42 min.", "r²SCAN+rVV10 single point with band energies, 2 runs (32 atoms, bands at 1 k-point): 7 s (36 k-points) and 7 s (24 k-points) on 16 vCPUs (AMD EPYC).", "HSE06 single point with band energies (32 atoms, 24 k-points, bands at 7 k-points): 34 s on 16 vCPUs (AMD EPYC).", "Together these used 27 vCPU-hours.", "These runs were for 8 cuts of its faces together."]}}